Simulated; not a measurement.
{"film": "amorphous Ga–Zn oxide (Ga:Zn = 1:2)", "defect": "one added F", "series": "Added F atoms in amorphous Ga–Zn oxide (Ga:Zn = 1:2), from site to site", "method": "Plane-wave PAW DFT in our DFT code, at the one k-point (¼, ¼, ¼) and at the film's own fixed lattice. r²SCAN found the structures, with the middle of a smooth cutoff at 330 eV in the searches and then at 540 eV. HSE06, DD-PBE0 and HISS are single points at those structures, at 510 eV. DD-PBE0 has 1/ε∞ = 0.302 of exact exchange, by the film's calculated ε∞, and HISS is a double range-separated hybrid. An even number of electrons was relaxed without spin, and then tested for a lower magnetic state in r²SCAN, but not in the hybrids. \"HSE06, relaxed\" is no single point, but has each structure converged again in HSE06. At each charge DFT relaxed starting structures about the site. Where a first round of those gave a form of the wanted sort, with an even number of electrons, a learned potential proposed more. The lowest form of that sort was taken, which needn't be the lowest in the cell. Where hops were searched, it then settled, step by step, into any lower minimum that it reaches with its charge kept, either over less than 0.2 eV or, if that minimum is no hop away, by a way no higher than its lowest hop. The film wasn't annealed about it. Only the ion F⁻ was searched, between the film's atoms or in the place of an O that it pushes out. The first starts lay within about 3.5 Å of the chosen O, and were followed wherever they relaxed to. A formation energy has the Fermi level at the same method's conduction edge, counts F from ½F₂ at rest, and has Kumagai and Oba's correction for a charge's images. The edges are from a 2×2×2 mesh through Γ. Electrons that spread over more than a quarter of the atoms are the band's, and give no value. Atoms' charges and spins, lengths and harmonic wavenumbers are r²SCAN's, the last with all but the defect's own atoms held. A free energy adds the ideal gases, those atoms' modes and an O₂'s spin states, less the chosen O's three modes for each O of the film that those atoms include or replace, and no other change in the film's vibrations or edges. To see whether the glass itself had relaxed, each of r²SCAN's forms was undone and relaxed, which can miss a gain. A form one hop away wasn't, and may include one. It's the end of a hop that was recorded, and others may end lower. In, Ga and Zn count as bonded to O, F or N within 2.65, 2.35 and 2.5 Å, and to Cl within 0.35 more. Two anions are bonded within 2.1 Å, or 2.3 with Cl. A metal's count of O leaves out an added O₂. Its bond to O is broken or made if it passes that length by 0.15 Å on both sides. Coordinates are in Å from the middle of the defect's anions, or from the O that has most of a lone hole, as are a form's distances to the chosen site and to other forms. The film's change leaves out any atom that is added or taken out, with its bonds.", "film's_making": "The film is modelled by 7 cubic, periodic and stoichiometric cells of 156 atoms, with no surface and no hydrogen of their own. A learned potential cooled each from a melt, at 30 K/ps from 1,900 to 700 K, at no pressure. Most compositions were cooled more slowly, but those like this one then tend to crystallise. 1 more of this film's cells was dropped for beginning to crystallise. r²SCAN relaxed the cells to zero pressure, though a cube keeps a shear stress of about 1 GPa, and aged them: it put a vacancy (neutral, and +2) or a proton at each O, or a hydride beside each metal atom, relaxed, undid that and relaxed again, and kept any form that was over 0.04 eV lower with no O–O or metal–metal bond. A wider search can still find lower ones. A sputtered or ALD film isn't made so, and its structure may differ.", "known_errors": "At 30 sites of ten such defects in three compositions, r²SCAN's search was repeated with up to twice the starts and other random shakes. Of their 55 forms, 51 kept their energy within 0.05 eV. The other four differed by 0.3 to 0.5 eV (20 to 35% of r²SCAN's mean gap), two each way, so a search can miss a lower form. In cells four times as large, relaxed again in r²SCAN at the lower cutoff and with no new search, 55 formation energies moved by 0.13 eV, and 39 levels by 0.12 (root mean squares; both about 9% of that gap). Those of charged added O, of two holes and of two trapped electrons moved by up to 0.5. At the same structures, 16 r²SCAN levels differed in VASP by 0.04 eV, and 47 formation energies by 0.08 (root mean squares; 3 and 6% of that gap).", "lab_check": "No energy or level of this defect in an amorphous film was compared with a measurement, so those and their trends with composition are unchecked. In crystals, the enthalpies of making ZnF₂ and GaF₃ from their metals' oxides and F₂, with O₂ given off, were compared with measured ones, at 298 K and with r²SCAN's harmonic modes. HSE06's were 2.5% off (0.05 eV for each F; a root mean square), within our bar of 0.2 eV, r²SCAN's and DD-PBE0's 3%, and HISS's 6%. HSE06's gap of amorphous InGaZnO₄ is 21% under measured ones, and DD-PBE0's and HISS's are 8 to 9% over.", "cell": {"atoms": "Ga24 Zn48 O84", "side_Å": 12.61, "film's_density_g/cm³": 5.14}, "site": "cell 3, site 124, an O that was chosen at random, apart from its cell's others", "cell's_gap_eV": {"r²SCAN": 1.33, "HSE06": 2.56, "DD-PBE0": 3.78, "HISS": 3.45, "HSE06, relaxed": 2.59}, "calculated_static_permittivity_in_the_correction": 10.6, "charges": [{"charge": "−1", "starting_structures": "45", "it_is": "a fluoride ion", "its_anions": [{"atom": "F", "its_metals_(and_how_many_O_each_has)": "Ga at 1.95 Å (4 O), Zn at 2.09 Å (3 O), Zn at 2.41 Å (5 O)", "Bader_charge_e": -0.81}], "from_the_chosen_site_Å": 2.15, "film's_change": {"furthest_move": "O by 0.47 Å", "bonds_broken": "1 Zn–O"}, "atoms_within_3.5_Å_xyz": "F 0.00 0.00 0.00; Ga 1.77 0.18 -0.80; Zn -0.51 0.87 1.84; Zn -1.84 -1.55 0.10; O -2.17 0.17 1.17; O 2.15 1.19 0.73; O 0.88 0.21 -2.46; Ga -2.29 1.20 -0.47; O 2.10 -1.67 -0.36; Zn -0.70 -0.88 -2.52; O -0.35 -2.33 1.51; O -2.39 -0.30 -1.52; Ga 0.66 -2.79 0.00; O -1.13 2.51 -1.02; O -0.62 -2.55 -1.34; O 0.53 0.25 3.27", "its_own_atoms'_wavenumbers_cm⁻¹": [442, 275, 196], "formation_energy_eV": {"r²SCAN": -3.66, "HSE06": -3.71, "DD-PBE0": -4.31, "HISS": -4.38, "HSE06, relaxed": -3.72}, "of_which_the_images'_correction_in_r²SCAN_eV": 0.15, "to_add_for_a_free_energy_eV": {"against": "1 bar of F₂", "100 °C": 0.33, "250 °C": 0.45}}], "note_on_the_runs": "A run of rough relaxations has up to four, with the time of all and the steps of the longest.", "run_times": ["rough r²SCAN relaxations of a search, in our DFT code, 14 runs (156 to 157 atoms): 56 to 967 s each on 4 vCPUs (AMD EPYC, Intel Xeon).", "relaxations with a learned potential, and not DFT (157 atoms): 5 s on one shared H100.", "r²SCAN relaxation and single point, in our DFT code, 2 runs (156 to 157 atoms): 153 to 158 s each on 8 vCPUs (AMD EPYC).", "single points in HSE06, DD-PBE0, HISS, with the search for lower states, in our DFT code, 2 runs (156 to 157 atoms): 36 to 38 s each on one H100.", "HSE06 relaxation and single point, in our DFT code, 2 runs (156 to 157 atoms): 20 to 29 s each on one H100.", "r²SCAN force constants by finite differences, in our DFT code, 2 runs (156 to 157 atoms): 138 to 181 s each on 8 vCPUs (AMD EPYC).", "the molecule F₂ in each method, with its modes, in our DFT code (2 atoms): 195 s on 8 vCPUs (AMD EPYC).", "single points in r²SCAN, HSE06, DD-PBE0, HISS, with the search for lower states, in our DFT code (156 atoms): 112 s on one H100.", "single points in HSE06, with the search for lower states, in our DFT code (156 atoms): 38 s on one H100."]}